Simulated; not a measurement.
{"formula": "Tl2HgNpBr6", "space_group": "R3", "property": "refractive index and optical absorption", "method": {"name": "r²SCAN+rVV10 by independent particles, moved to HSE06's gap, without excitons, local fields, phonons or spin–orbit coupling", "program": "dft", "known_error": "We have no test on magnets, and in our tests on 54 other crystals with direct gaps over 1.2 eV, it missed the refractive index measured below the gap by 3% on average."}, "notes": ["In a magnet one shift for all transitions is crude, and those within an ion's own shell, which colour many such crystals, are missing. With Tl and Np, spin–orbit coupling could lower the edge by anything from almost nothing to about 1.2 eV, and no value from this spectrum is corrected for that. If p, d or f levels of Tl, Hg and Np form a band edge, spin–orbit coupling mixes them, which can brighten a weak or forbidden transition, though not one that parity forbids, and can shrink the spread between polarisations. r²SCAN+rVV10 misplaces the f levels of Np, so the transitions from or to them are unreliable.", "Spin–orbit coupling, which is left out, splits a partly filled f shell, and may change the gap and this spectrum markedly.", "The onsets share the error of HSE06's gap. We have no test on such magnets, and in our tests on four magnetic dioxides of actinides HSE06 missed the measured gap by 0.3 eV on average.", "The remaining notes are on the crystal's structure and ground state.", "A partly filled 5f shell has several states in r²SCAN, and a calculation can end in one that is up to 0.1 eV per atom above the lowest, with another gap and another ranking of the magnetic orders.", "The ground state's moments on neptunium are the spins alone, without the orbital moments that spin–orbit coupling brings. The real moments on neptunium, and their order, may be quite different, or they may vanish.", "r²SCAN puts the filled 5f levels of neptunium too high and the empty ones too low, so the real gap may be much wider than r²SCAN's, as it was by 1.5 to 2 eV in our tests of three dioxides.", "r²SCAN+rVV10 can choose the wrong magnetic order, or give one to a crystal that really has none."], "caution": "The crystal's structure or ground state is in some doubt; see the notes after the results.", "structure": {"cell": {"a": 7.618, "c": 23.629}, "sites": [["Tl", "3a", 0, 0, 0], ["Tl", "3a", 0, 0, 0.4659], ["Hg", "3a", 0, 0, 0.1446], ["Np", "3a", 0, 0, 0.6367], ["Br", "9b", 0.069, 0.7448, 0.5684], ["Br", "9b", 0.0855, 0.3409, 0.371]], "relaxed_in": "r²SCAN+rVV10", "starting_structure": "a calculated one from the Alexandria database"}, "values": {"refractive_index_at_long_wavelengths": 2.0, "electronic_permittivity": 3.98, "refractive_index_at_589_nm": 2.11, "refractive_index_at_589_nm_by_polarisation": {"across c": 2.07, "along c": 2.18}, "birefringence_at_long_wavelengths": 0.079, "birefringence_at_589_nm": 0.113, "abbe_number": null, "onset_of_direct_absorption_at_1_per_μm_eV": 2.35, "onset_above_band_gap_eV": 0.15, "onset_of_direct_absorption_at_10_per_μm_eV": 3.44, "direct_absorption_at_589_nm_per_μm": 0, "efficiency_of_an_ideal_solar_cell_0.5_μm_thick_by_direct_absorption_percent": 13.2}, "ground_state": {"method": "r²SCAN+rVV10", "program": "dft", "energy_above_hull_meV_per_atom": 141, "magnetic_order": "ferromagnetic", "kind_of_order_is_decided_in_this_method": false}, "notes_on_the_results": {"notes": ["Every transition is moved up by 0.85 eV, which makes the least direct gap 2.28 eV, as in HSE06. The band gap in HSE06 is 2.20 eV, and without phonons nothing is absorbed between the two.", "The transition across r²SCAN+rVV10's least direct gap, at Γ, is weak: its Kane energy 2|p|²/m is 0.11 eV, as a mean over polarisations (0.00 across c and 0.32 along c). The first transition at that point whose mean Kane energy is 1 eV or more lies 2.23 eV higher.", "Some polarisation reaches 1 per μm at 2.28 eV, and at 2.40 eV all of them do, a spread of 0.12 eV. By axis, it is first reached at 2.40 eV across c and 2.28 eV along c. In between, the strongest absorption falls back to 1.9 per μm, at 2.36 eV.", "Up to 9 eV, the mean ε₂, smoothed by 0.1 eV, has peaks of 1.1 at 3.5 eV, 4.9 at 5.6 eV and 6.4 at 6.5 eV.", "The mean index rises by 0.0452 from 656 to 486 nm, for an Abbe number of 24.6, which doesn't count, since the crystal absorbs at or near those wavelengths.", "Sunlight (AM1.5G) offers 10.7 mA/cm² above the band gap of 2.20 eV, of which a film 500 nm thick on a mirror, with no reflection at its front, absorbs 7.6 by direct transitions. With only the radiative loss of a perfect absorber with that gap, a film's efficiency would be 13.2%.", "The remaining notes are on the crystal's structure and ground state.", "The crystal's relaxation moved far from the starting structure.", "The magnetic order is undecided, since the lowest states are too close to rank with confidence.", "The gap depends on the order: in r²SCAN+rVV10 and on the same k-points, another state, with opposed spins and no net moment, has a gap that is 0.08 eV wider."]}, "run_times": {"this_property": ["HSE06 single point with band energies, 2 runs (10 atoms, 25 k-points, bands at 3 k-points, spin-polarised): 3.0 to 8.1 min each on 16 vCPUs (Intel Xeon).", "PBEsol+U single point, 3 runs (10 atoms, 2×2×2 k-mesh, spin-polarised): 10 to 67 s each on 4 vCPUs (Intel Xeon), summing to 98 s.", "PBEsol+U search for the lowest filling of the orbitals (10 atoms, 2×2×2 k-mesh, spin-polarised, light settings): 2.4 min on 4 vCPUs (Intel Xeon).", "r²SCAN+rVV10 single point with independent-particle optics, 2 runs (10 atoms, 128 k-points, spin-polarised): 1.8 min (1 k-point for the optics, 30 empty bands) and 5.8 min (79 empty bands, k·p interpolation between the k-points) on 16 vCPUs (Intel Xeon).", "Together these used 5.2 vCPU-hours."]}}